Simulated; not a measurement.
{"title": "Diffusion of Hf through hexagonal VN, by V vacancies", "series": ["Guests in hexagonal VN, on the V site", "Hf in conducting nitrides, on a metal's site"], "method": "Plane-wave PAW DFT in our DFT code, in a neutral periodic cell of the ideal crystal, of fixed size, at 0 K, with no zero-point energy or spin–orbit coupling. The learned potential PET-OMat-S 1.0 proposed starting structures, and gives none of the values. r²SCAN relaxed them with quicker settings: a 2×2×2 k-mesh, a smearing of 0.2 eV, coarser grids, larger cores for a host's late metals, and plane waves that fade out around 390 eV. r²SCAN's energies are single points at those structures, on a 6×6×6 mesh (interpolated from a coarser one) with that cutoff at 510 eV and a search for lower electronic and magnetic states, and are extrapolated from a smearing of 0.1 eV to none. PBEsol, RPBE and optB86b-vdW gave single points on the coarse mesh, with spin only where r²SCAN has moments and with those structures stretched to each one's own lattice, and take r²SCAN's correction for the mesh.", "search": "The potential found 11 forms and tried 43 paths between them. r²SCAN then made 8 relaxations, screened the saddles that could matter by single points, and made 5 climbing-image elastic bands, from bent starts. No saddle's vibrations were calculated. The search allows one vacancy, within 4.8 Å of the guest, and at most one host atom on a wrong site, so it leaves out clusters of vacancies. This is diffusion through the perfect lattice, while in a real film grain boundaries are often much faster.", "definitions": "The migration barrier is the highest saddle of the lowest path found on which the guest can travel without end, over the defect's lowest form. The pair has to travel as a whole, so the vacancy must also get round the guest, or leave it and come back. A binding energy is positive where the two attract. The activation energies are the highest saddle over the lone guest on its site, with and without the cost of making the vacancy, and hold at low temperature while few guests are paired. But where a vacancy costs less than the binding energy, most guests on these sites are paired in equilibrium, so the one with equilibrium vacancies counts from the pair, and equals the migration barrier. Clusters aren't allowed for. A guest that prefers another sort of site has to pay that difference too. A removed host atom goes to a reservoir at either of two limits. Each is where the host meets that pure element (body-centred cubic V; N₂ gas) or, if that comes first, where the other element's vacancies cost nothing. Each method has its own limits, which are named as in r²SCAN. These are outer bounds, which ignore antisites, the host's other compounds and any that the guest would form. A relaxation volume is by how much the defect would swell the crystal at a fixed shape (which the bulk modulus also assumes), and directions are on the conventional cell's three axes.", "known_errors": "Against measurements, the main method's activation energies with equilibrium vacancies, taken at a pure element's chemical potential or midway between the two and not at these records' narrower limits, were 51% off on average (2.25 eV, and at worst 101% too high, for Mo in MoSi₂) for 10 cases in TiC, ZrC, NbC, NiAl, MoSi₂, TiSi₂, CoSi₂ and TiN, and 9 were too high. That misses our mark for the values. The other functionals erred alike. The cell's size and the search's limits explain a part. The rest, which wasn't tested, is probably that real samples are off stoichiometry, and diffuse by clusters of defects or along boundaries. So diffusion in a real film may be many decades faster. The barrier wasn't checked apart from the other terms. In tests, a final mesh 1.6 times as dense moved 9 barriers by 0.01 eV on average (0.4% of their size, and 0.03 eV at most), and 21 vacancies' formation energies by 0.03 eV on average (1.4% of their size, and 0.13 eV at most). Cells of twice the size moved 14 barriers by 0.09 eV on average (3.0% of their size, and 0.39 eV at most), and 12 vacancies' formation energies by 0.07 eV on average (2.3% of their size, and 0.29 eV at most). VASP in our DFT code's place moved 7 barriers by 0.01 eV on average (0.3% of their size, and 0.02 eV at most), and 4 vacancies' formation energies by 0.01 eV on average (0.3% of their size, and 0.02 eV at most). The search can miss a lower path or form. Of 53 routes that a test searched again, twice as hard and with other potentials, 4 ended with a saddle or a resting form over 0.1 eV lower, and 2 with one that much higher, by up to 23% of the barrier. Binding energies are less sure in proportion. The denser mesh moved 7 of them by 0.03 eV on average (9% of their size, and 0.06 eV at most), and the larger cells moved 10 by 0.04 eV (10%, and 0.14 eV at most).", "doubts": ["Some of these results are doubtful; see the notes after them."], "host": {"name": "hexagonal VN", "structure": "WC type", "space_group": "P-6m2 (187)", "r²SCAN lattice constants, Å": [2.728, 2.728, 2.633], "r²SCAN bulk modulus, GPa": 359, "supercell": "128 sites, at least 10.53 Å from their images", "formation energy, eV per atom": {"r²SCAN": -1.35, "PBEsol": -1.38, "RPBE": -0.97, "optB86b-vdW": -1.37}, "r²SCAN mean Bader charges, e": {"V": 1.49, "N": -1.49}, "r²SCAN chemical potentials, in eV from the pure elements'": {"V-rich": {"V": 0.0, "N": -2.71}, "N-rich": {"V": -2.71, "N": 0.0}}}, "values": {"migration barrier, eV": {"r²SCAN": 2.67, "PBEsol": 2.95, "RPBE": 2.67, "optB86b-vdW": 2.81}, "vacancy's formation energy, eV": {"against pure V": {"r²SCAN": 4.66, "PBEsol": 4.79, "RPBE": 4.03, "optB86b-vdW": 4.69}, "V-rich": {"r²SCAN": 4.66, "PBEsol": 4.79, "RPBE": 4.03, "optB86b-vdW": 4.69}, "N-rich": {"r²SCAN": 1.95, "PBEsol": 2.03, "RPBE": 2.08, "optB86b-vdW": 1.96}}, "activation energy with equilibrium vacancies, eV": {"V-rich": {"r²SCAN": 6.45, "PBEsol": 6.87, "RPBE": 5.89, "optB86b-vdW": 6.67}, "N-rich": {"r²SCAN": 3.74, "PBEsol": 4.11, "RPBE": 3.94, "optB86b-vdW": 3.94}}, "binding energy of the lowest pair, eV": {"r²SCAN": 0.88, "PBEsol": 0.88, "RPBE": 0.81, "optB86b-vdW": 0.83}, "activation energy at a fixed concentration of vacancies, eV": {"r²SCAN": 1.79, "PBEsol": 2.08, "RPBE": 1.86, "optB86b-vdW": 1.98}, "r²SCAN binding energy of a pair 4.72 Å apart, partly with the quicker settings, eV": 0.13, "the path's highest hop that moves the guest": {"in which": "the guest moves 2.53 Å", "its top over the lowest pair, eV": {"r²SCAN": 2.06, "PBEsol": 2.2, "RPBE": 2.06, "optB86b-vdW": 2.14}}, "directions": "That barrier is for travel within the (0 0 1) plane or any equivalent. A vacancy that goes further than 4.8 Å from the guest wasn't tried, and might open more directions at that barrier.", "migration barrier in all three dimensions (an upper bound), eV": {"r²SCAN": 3.06, "PBEsol": 3.09, "RPBE": 2.77, "optB86b-vdW": 3.02}, "agreement": "r²SCAN, PBEsol, RPBE and optB86b-vdW put the migration barrier from 2.67 to 2.95 eV, a spread of 10% of r²SCAN's value."}, "rates": {"about": "Each is log₁₀ of a rate in s⁻¹, as ν exp(−E/kT) with that functional's energy. ν is 5.6 THz, the frequency in a sine-shaped well of the limiting hop's r²SCAN height, length and mass. That leaves out the entropy and the number of equivalent hops, which can add two or more decades, and an error of 0.1 eV is 0.75 decades at 400 °C.", "one pair's passages over the highest saddle": {"100 °C": {"r²SCAN": -23.3, "PBEsol": -27.1, "RPBE": -23.4, "optB86b-vdW": -25.2}, "400 °C": {"r²SCAN": -7.3, "PBEsol": -9.4, "RPBE": -7.3, "optB86b-vdW": -8.3}, "800 °C": {"r²SCAN": 0.2, "PBEsol": -1.1, "RPBE": 0.2, "optB86b-vdW": -0.5}}}, "the lowest form, in r²SCAN": {"form": "The guest is on a site of V, 0.21 Å from its centre. Empty site: V (2.4 Å from the guest).", "guest's nearest atoms' distances, Å": {"N": [2.09, 2.09, 2.09, 2.23, 2.23, 2.23]}, "guest's Bader charge, e": 2.03, "guest's Bader volume, Å³": 10.3, "guest's moment, μB": 0.0, "relaxation volume, Å³": 4.9, "atoms around the guest (x y z from it, Å)": "N 0.00 1.77 1.11; N -1.53 -0.89 1.11; N 1.53 -0.89 1.11; N -1.39 -0.80 -1.55; N 0.00 1.60 -1.55; N 1.39 -0.80 -1.55; V -2.78 -0.02 -0.21; V -1.38 2.42 -0.21; V -1.40 -2.40 -0.21; V 1.38 2.42 -0.21; V 1.40 -2.40 -0.21; V 2.78 -0.02 -0.21; V 0.00 0.00 -2.86; N -2.73 1.57 1.12; N 2.73 1.57 1.12; N 0.00 -3.15 1.12"}, "the highest saddle, in r²SCAN": {"on a hop in which": "an atom of V moves 2.79 Å", "that atom's nearest atoms' distances, Å": {"N": [1.89, 1.89, 2.21, 2.21, 2.21, 2.21], "V": [2.18]}, "guest's nearest atoms' distances, Å": {"N": [2.11, 2.11, 2.13, 2.13, 2.13, 2.13], "V": [2.68, 2.68, 2.74]}, "guest's Bader charge, e": 2.06, "guest's Bader volume, Å³": 10.1, "guest's moment, μB": -0.01, "relaxation volume, Å³": 7.7, "atoms around the guest (x y z from it, Å)": "N 1.33 -0.77 -1.45; N 1.33 -0.77 1.45; N -0.03 1.65 1.36; N -1.44 -0.80 1.36; N -1.44 -0.80 -1.36; N -0.03 1.65 -1.36; V -0.03 0.02 2.68; V -0.03 0.02 -2.68; V 2.37 -1.37 0.00; V -1.41 -2.41 0.00; V 1.39 2.43 0.00; V -1.41 2.41 0.00; V -2.80 0.02 0.00; N 2.69 1.68 1.37; N -0.11 -3.17 -1.37; N -0.11 -3.17 1.37; N 2.69 1.68 -1.37; N -2.77 1.60 -1.31; N -2.77 1.60 1.31"}, "path": {"about": "Energies here are r²SCAN's with the quicker settings, over form A, which is the lowest with the final ones. These hops can be repeated without end, and each round advances the guest by 2.36 Å along [1 -1 0] on average.", "forms": {"A": {"energy, eV": 0.0, "form": "The guest is on a site of V, 0.21 Å from its centre. Empty site: V (2.4 Å from the guest)."}, "B": {"energy, eV": 0.19, "form": "The guest is on a site of V, 0.1 Å from its centre. Empty site: V (2.6 Å from the guest)."}, "C": {"energy, eV": 0.77, "form": "The guest is on a site of V, 0.01 Å from its centre. Empty site: V (4.7 Å from the guest)."}}, "hops": [{"from": "B", "to": "C", "in which": "an atom of V moves 2.64 Å", "top, eV": 2.78}, {"from": "C", "to": "B", "in which": "an atom of V moves 2.64 Å", "top, eV": 2.78}, {"from": "B", "to": "B", "in which": "an atom of V moves 2.79 Å", "top, eV": 2.75}, {"from": "B", "to": "B", "in which": "the guest moves 2.53 Å", "top, eV": 2.18}]}, "notes_on_the_results": {"doubts": ["The final run for the highest saddle fell 0.09 eV into another electronic or magnetic state, and the atoms weren't relaxed again.", "The final run for another saddle fell 0.10 eV into another electronic or magnetic state, and the atoms weren't relaxed again."]}, "run_times": ["r²SCAN relaxation of the perfect supercell, in our DFT code (128 atoms): 50 s on 16 vCPUs (AMD EPYC).", "r²SCAN single points at the full cutoff, on the fine mesh with a search for lower electronic states, and on the coarse mesh, in our DFT code, 2 runs (127 to 128 atoms): 379 to 614 s each on 32 vCPUs (AMD EPYC).", "single points in PBEsol, RPBE, optB86b-vdW, in our DFT code, 2 runs (127 to 128 atoms): 97 to 128 s each on 8 vCPUs (AMD EPYC).", "relaxations of a reference crystal or molecule in each functional, in our DFT code, 8 runs (1 to 2 atoms): 8 to 26 s each on 8 vCPUs (AMD EPYC).", "a search for forms and paths with the learned potential PET-OMat-S 1.0, which only proposes structures (127 atoms): 443 s on 8 vCPUs (Intel Xeon).", "a stretch of the search for the lowest path, which is many r²SCAN relaxations and elastic bands, in our DFT code (127 atoms): 104 s on one H100.", "r²SCAN single points at the full cutoff, on the fine mesh with a search for lower electronic states, and on the coarse mesh, in our DFT code, 7 runs (127 to 128 atoms): 35 to 120 s each on one H100.", "single points in PBEsol, RPBE, optB86b-vdW, in our DFT code, 2 runs (127 to 128 atoms): 12 to 176 s each on one H100.", "a search for single sites' forms with the learned potential PET-OMat-S 1.0, which only proposes structures, 2 runs (127 to 128 atoms): 56 to 734 s each on 4 vCPUs (AMD EPYC).", "r²SCAN relaxations of one site, in our DFT code, 2 runs (127 to 128 atoms): 66 to 94 s each on 8 vCPUs (AMD EPYC, AMD EPYC 9755)."]}